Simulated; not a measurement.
{"formula": "Ti2IrPd5", "space_group": "Pbam", "property": "relaxed structure and formation energy", "method": {"name": "r²SCAN", "program": "dft", "known_error": "On alloys and other crystals with few anions or none in our tests, it missed measured formation enthalpies by 0.05 eV per atom and volumes by 1.5% on average. Its competing phases and elements may have used any of our builds. Put on one zero, their energies agreed within 0.13 meV per atom in nine of ten, but about one magnetic run in fifty ended in another state."}, "notes": ["A learned potential took the relaxation's first steps, and DFT finished it. No distortion of lower symmetry was looked for, except any that an order of spins or orbitals brings, so the crystal may be unstable against one.", "The values with spin–orbit coupling rest on a further run, with no atom moved. All the others leave it out.", "The hull is built from a list of measured and predicted phases of these elements, in the same method. Most of those were relaxed by a learned potential and then loosely by DFT, which in a few left the potential's cell as it was.", "In our tests the cohesive energies of 22 transition metals missed by 0.4 eV per atom on average, and a compound carries its elements' errors in proportion.", "The states at the Fermi level are averaged over about 0.1 eV.", "A label such as Pd1 counts that element's sites, in the structure's order.", "The formation energy is relative to ω-Ti (lower in r²SCAN than its usual form), fcc Ir and fcc Pd (ferromagnetic in r²SCAN, unlike the real metal; the moments lower that metal by about 10 meV per Pd atom).", "Our list of phases has no other structure of this formula, so none was compared."], "values": {"formation_energy_eV_per_atom": -0.647, "energy_above_hull_meV_per_atom": 32, "cohesive_energy_eV_per_atom": 5.27, "band_gap_eV": 0.0, "states_at_fermi_level_per_eV_per_atom": 0.44, "unenhanced_sommerfeld_coefficient_mJ_per_K2_per_mol_of_atoms": 1.03, "density_g_per_cm3": 11.59, "volume_Å3_per_atom": 14.69, "magnetic_order": "none", "formation_energy_with_spin_orbit_eV_per_atom": -0.643, "band_gap_with_spin_orbit_eV": 0.0, "states_at_fermi_level_with_spin_orbit_per_eV_per_atom": 0.44, "dimensions_of_bonding": 3, "is_polar": false, "nearest_neighbours_Å": {"Ti–Ir": 2.66, "Ti–Pd": 2.69, "Pd–Pd": 2.73}, "neighbours": {"Ti": "2 Ir at 2.66 Å and 10 Pd at 2.69 to 2.83 Å [cuboctahedron]", "Ir": "4 Ti at 2.66 Å and 8 Pd (6 at 2.76 and 2 at 2.77 Å) [cuboctahedron]", "Pd1": "6 Pd (4 at 2.74 and 2 at 2.76 Å), 4 Ti at 2.76 Å and 2 Ir at 2.76 Å [cuboctahedron]", "Pd2": "4 Ti at 2.69 to 2.83 Å, 6 Pd (2 at 2.73, 2 at 2.74 and 2 at 2.75 Å) and 2 Ir at 2.76 Å [cuboctahedron]", "Pd3": "7 Pd (2 at 2.73, 2 at 2.75 and 3 at 2.76 Å), 4 Ti (2 at 2.76 and 2 at 2.80 Å) and 1 Ir at 2.77 Å [cuboctahedron]"}, "shortest_distances_of_other_pairs_Å": {"Ti–Ti": 3.68, "Ir–Ir": 3.85}, "lowest_mixture_of_other_formulas": [{"formula": "TiPd3", "space_group": "P6_3/mmc", "share_of_atoms": 0.833, "formation_energy_eV_per_atom": -0.658, "structure_is_from": "the Materials Project"}, {"formula": "TiIr3", "space_group": "Pm-3m", "share_of_atoms": 0.167, "formation_energy_eV_per_atom": -0.782, "structure_is_from": "the Materials Project"}], "energy_above_that_mixture_meV_per_atom": 32}, "structure": {"cell": {"a": 5.523, "b": 11.042, "c": 3.853}, "sites": [["Ti", "4g", 0.2331, 0.119, 0], ["Ir", "2b", 0, 0, 0.5], ["Pd", "2d", 0, 0.5, 0.5], ["Pd", "4g", 0.2461, 0.3743, 0], ["Pd", "4h", 0.0085, 0.7496, 0.5]], "relaxed_in": "r²SCAN", "before_relaxation": {"source": "a calculated one from the Alexandria database", "space_group": "Pbam", "cell": {"a": 5.56, "b": 11.125, "c": 3.892}, "sites": [["Ti", "4g", 0.2339, 0.1193, 0], ["Ir", "2b", 0, 0, 0.5], ["Pd", "2d", 0, 0.5, 0.5], ["Pd", "4g", 0.2472, 0.3748, 0], ["Pd", "4h", 0.007, 0.7499, 0.5]]}}, "notes_on_the_results": {"notes": ["No lower state came from starting with parallel or opposed spins."]}, "run_times": {"relaxation_and_ground_state": ["The learned potential PET-MAD, first guess at the structure, which DFT may not use (16 atoms): 11 s on 4 vCPUs (AMD EPYC).", "r²SCAN single point, 5 runs (16 atoms): from 12 s (168 k-points, light settings) to 26 s (140 k-points, light settings) on 4 vCPUs, summing to 86 s.", "r²SCAN single point, 9 runs: from 8 s (16 atoms, 420 k-points) to 73 s (32 atoms, 84 k-points, spin-polarised, light settings) on 16 vCPUs, summing to 5.0 min.", "r²SCAN relaxation, 2 runs (16 atoms, 4 steps): 22 s (180 k-points) and 25 s (420 k-points) on 16 vCPUs (Intel Xeon).", "r²SCAN single point with band energies (16 atoms, 180 k-points, bands at 195 k-points): 42 s on 16 vCPUs (Intel Xeon).", "r²SCAN single point with density of states (16 atoms, 108 k-points, 864-point k-mesh for the density of states): 21 s on 16 vCPUs (Intel Xeon).", "r²SCAN+SOC single point with density of states (16 atoms, 108 k-points, 864-point k-mesh for the density of states): 95 s on 16 vCPUs (Intel Xeon).", "Together these used 2.4 vCPU-hours."]}}